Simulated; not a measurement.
{"formula": "CaLaMg", "space_group": "P4/nmm", "property": "surface energy and work function", "of": {"face": "(1 0 0)", "termination": "half a plane of CaLaMg, with CaLaMg at 1.99 Å beneath it as cut"}, "method": {"name": "r²SCAN on a slab", "program": "dft", "known_error": "In our r²SCAN tests on four faces of Fe and Ni, work functions were 0.25 to 1.0 eV too low, and Fe's mean surface energy matched measurement; other magnets' are untested."}, "notes": ["The slab was started in the crystal's magnetic order, and no other was tried at the face.", "The surface stress is rough: in our test on one face of a metal, it went from 0.8 to 1.9 N/m with the mesh and the thickness.", "The cut leaves half of one plane on each side, and a face that ends in a whole plane can have very different values.", "The cut breaks 7.7 Ca–Ca (3.93 to 3.98 Å), 7.7 Ca–Mg (3.43 Å), 7.7 La–La (3.71 to 3.98 Å) and 7.7 La–Mg (3.44 Å) bonds per nm², for the two new faces together.", "The slab is bare and stoichiometric. A learned potential (PET-OMat) chose its cut and starting positions, from which r²SCAN relaxed it, with its middle held. A reconstruction may have been missed, and no other thickness was tried."], "caution": "The crystal's structure or ground state is in some doubt; see the notes after the results.", "structure": {"origin_choice": 2, "cell": {"a": 3.976, "c": 13.065}, "sites": [["Ca", "2c", 0.25, 0.25, 0.1052], ["La", "2c", 0.25, 0.25, 0.4074], ["Mg", "2c", 0.25, 0.25, 0.7448]], "relaxed_in": "r²SCAN", "starting_structure": "a calculated one from the Alexandria database", "slab": {"atoms": 36, "thickness_A": 11.9, "surface_cell": {"a": 3.98, "b": 26.13, "gamma": 90.0}}}, "values": {"surface_energy_J_per_m2": 0.74, "work_function_eV": 2.94, "tensile_surface_stress_averaged_over_directions_N_per_m": 0.7, "outer_atoms_move_out_from_slab_middle_A": {"Ca": -0.07, "La": -0.15, "Mg": 0.09}}, "ground_state": {"method": "r²SCAN", "program": "dft", "energy_above_hull_meV_per_atom": 25, "magnetic_order": "ferromagnetic", "kind_of_order_is_decided_in_this_method": false}, "notes_on_the_results": {"notes": ["Another cut of this face gives 0.73 J/m².", "The remaining notes are on the crystal's structure and ground state.", "The magnetic order is undecided, since the lowest states are too close to rank with confidence. DFT often gives a metal weak moments that the real one lacks, so this one's may not be real."]}, "run_times": {"this_property": ["The learned potential PET-OMat, first guess at the structure, which DFT may not use (6 atoms): 12 s on 4 vCPUs (AMD EPYC).", "The learned potential PET-OMat, screening and relaxations of candidate slabs, 3 runs (at most 96 atoms): from 52 s (1 face) to 2.6 min (13 faces) on 16 vCPUs (AMD EPYC), summing to 4.3 min.", "r²SCAN relaxation in a fixed cell, 5 runs (spin-polarised, cell with vacuum): from 13 s (6 atoms, 100 k-points, 4 steps) to 11 min (36 atoms, 20 k-points, 5 steps) on 16 vCPUs, summing to 26 min.", "r²SCAN single point (6 atoms, 196 k-points, spin-polarised, cell with vacuum): 81 s on 4 vCPUs (Intel Xeon).", "r²SCAN single point, 8 runs (spin-polarised): from 15 s (6 atoms, 980 k-points) to 17 min (36 atoms, 42 k-points, cell with vacuum) on 16 vCPUs, summing to 35 min.", "Together these used 17 vCPU-hours.", "These runs were for 5 cuts of its faces together."]}}